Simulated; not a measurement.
{"material": "amorphous SiO₂/largely crystalline HfO₂ with an oxide layer of 75% Sn and 25% Nb", "family": "dipole layers between amorphous silica and largely crystalline hafnia", "design": {"dopant": "Sn", "codopant": "Nb", "share": 25}, "added_cations_1e14_per_cm2": {"Nb": 1.81, "Sn": 5.44}, "method": "Learned potentials made this structure. NEP89 quenched the two films, and PET-MAD relaxed them, and then, with every mass set to 25 u, melted the middle of the stack at 5000 K, held it at 3200 K for 4.5 ps, cooled it to 1400 K in 9 ps and then to 100 K, and relaxed it. r²SCAN at 500 eV (PAW, Γ point, dipole correction) then relaxed it for up to 12 steps, towards 0.12 eV/Å. Atoms tagged 0 stayed where the potentials put them, and those tagged 2 moved as one body. The undoped stacks' and crystalline oxides' values were calculated beforehand in the DFT code, with the same PAW files. A threshold shift is the vacuum step of a blank, which is the same stack with a layer of HfO₂, less this stack's.", "check_against_measurements": "This method missed its check: for six elements, differences between mean shifts were 0.32 V off, where 0.25 was allowed and predicting no change gives 0.44. That supports a large change's direction, and not its size. The other quantities are unchecked. No measured shift was compared for Nb. No measured shift was compared for Sn.", "limits": "There is no silicon channel, gate metal or fixed charge, and the layer was put at the interface by hand. The potentials have no explicit long-range electrostatics. PET-MAD's energies favour large dipoles more than r²SCAN's do, so it probably exaggerates differences between layers. The slab's free faces can set its gap. The melt's height is fixed by an assumed volume for each oxide, which the added thickness mostly repeats.", "note": "This is one small glass. Its step scatters from glass to glass by 0.6 to 1.2 V, depending on the layer, so only the mean of many is a prediction. A state's shares are as the DFT code divides it among the atoms, and another division would give other shares.", "zero_of_the_shifts": "The blank only adds HfO₂ to HfO₂, which should shift nothing, yet its vacuum step lies 0.26 ± 0.05 V from that of the stack with no layer, for an unknown cause. So the zero of these shifts is unsure by about that much, and those from the blank were mostly more negative than the measured ones. This layer's mean shift is negative from the blank and positive from the stack with no layer, so the calculation doesn't show which way it moves a threshold.", "threshold_shift_of_all_cells_V": {"mean": -0.129, "standard_error": 0.076, "cells": 112, "mean_from_the_stack_with_no_layer": 0.129}, "left_out_of_the_mean_because": "the gap was under 0.2 eV", "r2SCAN": {"vacuum_step_hafnia_less_silica_eV": -2.066, "slab_gap_eV": 0.146, "highest_filled_state_shares": {"Si": 0.06, "O": 0.93, "Hf": 0.0, "Sn": 0.01, "Nb": 0.0}, "lowest_empty_state_shares": {"Si": 0.01, "O": 0.43, "Hf": 0.03, "Sn": 0.16, "Nb": 0.37}, "threshold_shift_V": 0.526, "largest_force_left_eV_per_angstrom": 0.254, "dopants": {"Nb": {"effective_coordination_number": 3.97, "oxygen_bond_angstrom": 1.884, "share_of_its_oxygens_on_Si": 0.11, "share_of_its_oxygens_on_Hf": 0.44}, "Sn": {"effective_coordination_number": 4.73, "oxygen_bond_angstrom": 2.02, "share_of_its_oxygens_on_Si": 0.22, "share_of_its_oxygens_on_Hf": 0.57}}, "Si_O_Si_bridges": 45, "oxygens_on_one_Si": 6, "O_O_bonds": 0}, "structure_from_the_learned_potentials": {"cell_angstrom": [10.5, 10.5, 30.0], "elements": "Si O Si O O O O Si Si Si O Si Si O O O O O Si O O O Si Si O O Si O O Si Si O Si O O O O O Si O O Si O O O O O Si Si O O O O Si Si O O O O O O Si Si O O O O Si O Si O O O Hf Hf O Hf Hf O Hf Hf O O O O O O O O O Hf Hf Hf O O O O O O O Hf Hf Hf Hf O O O O Hf O O O Hf O O Hf O O O O O Hf O O O O O Hf O O O O Hf O Hf Hf Hf Hf O O O O O Hf O Sn O Sn O O O O O Sn O O O O Nb Sn O O O Nb O Sn O Sn O", "tags": "1111100100001101100111010101011000010011100001010010110000011100101110112221112112112111112221111212111212121111121222121121221211121111121112211111111111111111111111111", "positions_angstrom": [[6.314, 6.894, 9.754], [10.13, 8.684, 13.57], [1.718, 4.424, 10.709], [2.61, 9.513, 12.368], [7.153, 0.371, 9.993], [4.228, 0.771, 6.182], [3.615, 0.023, 8.537], [10.248, 6.499, 10.304], [8.544, 1.323, 6.298], [1.654, 8.799, 6.803], [7.317, 7.693, 6.28], [6.32, 3.353, 6.335], [7.894, 5.748, 11.819], [9.118, 2.272, 11.988], [10.498, 6.438, 8.724], [6.493, 5.959, 11.09], [9.027, 5.485, 10.714], [3.289, 8.769, 6.633], [4.272, 9.977, 7.152], [6.864, 8.323, 10.164], [0.897, 0.959, 12.703], [6.356, 2.105, 12.469], [1.027, 1.058, 6.014], [5.926, 3.142, 9.37], [3.034, 5.487, 8.199], [4.852, 2.491, 10.429], [7.544, 6.204, 6.922], [9.928, 7.921, 10.995], [8.376, 9.32, 8.163], [4.759, 2.429, 12.072], [7.635, 2.863, 11.815], [3.107, 3.1, 7.309], [0.102, 6.146, 7.144], [7.594, 2.522, 5.75], [7.888, 10.376, 5.883], [9.37, 0.53, 15.353], [9.104, 5.886, 6.615], [1.35, 9.315, 8.344], [2.254, 0.502, 11.837], [9.785, 0.155, 10.038], [1.032, 5.848, 11.023], [2.081, 4.222, 7.844], [1.308, 1.248, 7.619], [0.946, 4.78, 6.836], [2.177, 1.953, 5.236], [1.192, 3.335, 11.773], [8.712, 1.345, 7.943], [6.853, 9.672, 11.052], [7.343, 9.203, 6.883], [6.665, 4.953, 6.342], [3.557, 1.372, 12.333], [1.139, 9.95, 5.756], [4.381, 3.695, 13.04], [4.04, 5.498, 9.444], [8.544, 0.18, 9.067], [5.803, 9.532, 7.274], [6.145, 2.661, 7.813], [0.892, 7.412, 6.494], [7.179, 6.339, 8.501], [7.721, 4.354, 12.75], [1.387, 3.79, 9.253], [0.132, 2.409, 12.579], [2.012, 0.276, 8.731], [4.918, 3.121, 5.498], [3.294, 4.838, 10.736], [10.025, 1.533, 5.654], [1.946, 0.73, 10.281], [9.141, 8.348, 12.361], [5.318, 4.601, 9.097], [3.613, 2.255, 6.008], [4.693, 6.972, 9.578], [8.052, 9.516, 12.147], [2.064, 9.631, 22.916], [9.07, 7.96, 24.046], [0.331, 5.523, 22.438], [3.864, 6.262, 20.44], [9.08, 2.609, 21.759], [5.517, 2.27, 17.73], [9.08, 4.534, 22.943], [2.192, 7.251, 16.417], [5.595, 7.927, 20.255], [7.321, 6.715, 24.174], [7.393, 1.4, 17.714], [7.183, 1.059, 21.624], [5.569, 1.568, 23.62], [3.896, 1.069, 21.627], [7.342, 8.865, 20.787], [5.619, 9.751, 19.241], [10.391, 0.934, 17.832], [2.184, 4.306, 18.731], [3.812, 0.232, 23.453], [7.313, 0.232, 23.464], [5.568, 7.968, 24.039], [7.4, 7.959, 16.08], [2.062, 1.575, 19.943], [4.024, 0.893, 17.719], [0.502, 5.838, 16.895], [3.823, 9.154, 24.756], [2.049, 9.689, 19.085], [9.071, 1.564, 23.636], [0.331, 0.309, 19.74], [0.302, 4.981, 18.84], [3.747, 0.247, 19.716], [3.831, 5.527, 22.436], [7.31, 6.303, 20.499], [2.07, 1.568, 23.618], [0.383, 6.265, 20.392], [2.06, 7.061, 22.239], [7.369, 5.236, 18.812], [3.826, 3.627, 21.346], [5.493, 1.795, 19.722], [3.806, 8.87, 20.711], [2.076, 2.589, 21.758], [5.581, 4.54, 22.933], [10.432, 3.073, 14.031], [0.31, 0.23, 23.463], [5.561, 7.06, 22.233], [3.821, 6.713, 24.177], [9.001, 6.794, 18.526], [0.316, 9.15, 24.764], [2.184, 5.251, 14.805], [7.396, 0.25, 19.738], [7.31, 9.153, 24.764], [7.648, 2.96, 15.453], [2.08, 4.538, 22.934], [0.321, 6.709, 24.183], [7.304, 3.634, 21.315], [7.336, 5.524, 22.436], [0.337, 3.666, 21.239], [2.28, 8.748, 15.031], [3.957, 8.512, 16.866], [5.57, 9.633, 22.904], [3.83, 5.389, 18.635], [0.325, 8.892, 20.726], [5.518, 7.338, 16.16], [9.071, 7.922, 20.296], [5.559, 2.617, 21.807], [2.067, 7.963, 24.044], [5.679, 6.842, 18.448], [9.0, 4.184, 19.086], [0.33, 1.112, 21.679], [9.074, 7.057, 22.238], [9.064, 9.627, 22.918], [2.073, 7.924, 20.27], [7.637, 5.382, 16.771], [0.442, 4.438, 15.322], [8.287, 6.973, 12.786], [4.343, 9.347, 13.318], [4.543, 3.077, 16.175], [1.659, 0.732, 15.664], [2.309, 7.0, 18.443], [9.051, 1.55, 20.024], [9.023, 9.638, 19.149], [4.053, 4.41, 14.858], [0.198, 8.325, 16.336], [9.32, 5.629, 14.895], [5.849, 5.409, 14.876], [3.887, 5.909, 16.557], [7.59, 4.649, 14.973], [0.482, 9.831, 14.885], [5.585, 4.178, 18.536], [10.15, 3.347, 16.765], [7.308, 3.242, 10.272], [9.17, 1.673, 16.77], [4.675, 0.148, 14.762], [9.12, 7.119, 16.521], [4.909, 7.768, 14.328], [3.346, 10.341, 16.151], [5.448, 9.821, 11.796]]}, "structure_after_r2SCAN": {"cell_angstrom": [10.5, 10.5, 30.0], "elements": "Si O Si O O O O Si Si Si O Si Si O O O O O Si O O O Si Si O O Si O O Si Si O Si O O O O O Si O O Si O O O O O Si Si O O O O Si Si O O O O O O Si Si O O O O Si O Si O O O Hf Hf O Hf Hf O Hf Hf O O O O O O O O O Hf Hf Hf O O O O O O O Hf Hf Hf Hf O O O O Hf O O O Hf O O Hf O O O O O Hf O O O O O Hf O O O O Hf O Hf Hf Hf Hf O O O O O Hf O Sn O Sn O O O O O Sn O O O O Nb Sn O O O Nb O Sn O Sn O", "tags": "1111100100001101100111010101011000010011100001010010110000011100101110112221112112112111112221111212111212121111121222121121221211121111121112211111111111111111111111111", "positions_angstrom": [[6.317, 6.868, 9.754], [10.171, 8.549, 13.496], [1.711, 4.45, 10.708], [2.548, 9.551, 12.376], [7.122, 0.332, 9.984], [4.228, 0.771, 6.182], [3.615, 0.023, 8.537], [10.232, 6.495, 10.284], [8.544, 1.323, 6.298], [1.654, 8.799, 6.803], [7.317, 7.693, 6.28], [6.32, 3.353, 6.335], [7.909, 5.683, 11.752], [9.169, 2.153, 11.904], [10.498, 6.438, 8.724], [6.486, 5.906, 11.082], [9.027, 5.45, 10.633], [3.289, 8.769, 6.633], [4.272, 9.977, 7.152], [6.938, 8.259, 10.166], [0.981, 0.999, 12.712], [6.449, 1.986, 12.378], [1.027, 1.058, 6.014], [5.939, 3.138, 9.337], [3.034, 5.487, 8.199], [4.89, 2.419, 10.352], [7.544, 6.204, 6.922], [9.863, 7.909, 10.94], [8.376, 9.32, 8.163], [4.867, 2.352, 11.979], [7.703, 2.749, 11.689], [3.107, 3.1, 7.309], [0.102, 6.146, 7.144], [7.594, 2.522, 5.75], [7.888, 10.376, 5.883], [9.934, 0.422, 15.046], [9.104, 5.886, 6.615], [1.35, 9.315, 8.344], [2.322, 0.554, 11.803], [9.75, 0.149, 10.047], [1.011, 5.866, 11.043], [2.081, 4.222, 7.844], [1.308, 1.248, 7.619], [0.946, 4.78, 6.836], [2.177, 1.953, 5.236], [1.203, 3.371, 11.804], [8.712, 1.345, 7.943], [6.831, 9.62, 11.022], [7.343, 9.203, 6.883], [6.665, 4.953, 6.342], [3.613, 1.396, 12.318], [1.139, 9.95, 5.756], [4.592, 3.715, 12.825], [4.037, 5.502, 9.444], [8.544, 0.18, 9.067], [5.803, 9.532, 7.274], [6.145, 2.661, 7.813], [0.892, 7.412, 6.494], [7.179, 6.339, 8.501], [7.857, 4.23, 12.606], [1.387, 3.801, 9.261], [0.134, 2.39, 12.528], [2.012, 0.276, 8.731], [4.918, 3.121, 5.498], [3.283, 4.862, 10.739], [10.025, 1.533, 5.654], [1.977, 0.785, 10.267], [9.103, 8.294, 12.323], [5.317, 4.598, 9.117], [3.613, 2.255, 6.008], [4.697, 6.972, 9.594], [7.97, 9.436, 12.194], [2.702, 9.427, 22.512], [9.708, 7.756, 23.642], [0.969, 5.319, 22.034], [4.507, 6.064, 20.079], [9.694, 2.396, 21.341], [6.242, 2.136, 17.284], [9.717, 4.329, 22.539], [2.668, 7.003, 16.088], [6.224, 7.743, 19.876], [7.958, 6.51, 23.77], [8.045, 1.044, 17.387], [7.881, 0.904, 21.24], [6.206, 1.363, 23.216], [4.543, 0.895, 21.233], [7.968, 8.698, 20.422], [6.255, 9.554, 18.864], [11.074, 0.634, 17.44], [2.876, 4.042, 18.373], [4.449, 0.028, 23.049], [7.95, 0.027, 23.06], [6.205, 7.764, 23.635], [7.851, 7.998, 15.737], [2.707, 1.378, 19.559], [4.726, 0.753, 17.379], [1.028, 5.68, 16.746], [4.46, 8.95, 24.352], [2.724, 9.514, 18.645], [9.708, 1.359, 23.232], [0.99, 0.099, 19.359], [0.956, 4.578, 18.588], [4.424, 0.068, 19.335], [4.468, 5.322, 22.032], [7.888, 6.132, 20.138], [2.707, 1.363, 23.214], [0.977, 6.067, 19.96], [2.697, 6.857, 21.835], [7.952, 5.153, 18.41], [4.469, 3.433, 20.939], [6.192, 1.616, 19.323], [4.436, 8.693, 20.336], [2.731, 2.383, 21.349], [6.219, 4.336, 22.529], [10.295, 3.141, 13.955], [0.947, 0.025, 23.059], [6.199, 6.856, 21.83], [4.458, 6.508, 23.773], [9.353, 6.835, 18.145], [0.954, 8.945, 24.36], [2.627, 5.163, 14.647], [8.022, 0.069, 19.35], [7.948, 8.948, 24.361], [8.002, 2.886, 15.62], [2.718, 4.333, 22.531], [0.959, 6.505, 23.779], [7.941, 3.447, 20.935], [7.973, 5.32, 22.032], [0.989, 3.503, 20.716], [2.74, 8.41, 14.596], [4.425, 8.329, 16.518], [6.207, 9.428, 22.5], [4.462, 5.18, 18.281], [0.997, 8.709, 20.333], [6.036, 7.233, 15.802], [9.699, 7.761, 19.919], [6.207, 2.429, 21.402], [2.704, 7.759, 23.641], [6.219, 6.69, 18.069], [9.53, 4.064, 18.68], [0.953, 0.953, 21.289], [9.711, 6.852, 21.834], [9.702, 9.423, 22.515], [2.722, 7.728, 19.865], [8.179, 5.438, 16.406], [0.884, 4.355, 15.146], [8.32, 6.869, 12.762], [4.359, 9.009, 13.179], [5.042, 2.899, 15.866], [2.175, 0.462, 15.324], [2.989, 6.787, 18.098], [9.716, 1.425, 19.574], [9.683, 9.491, 18.825], [4.564, 4.339, 14.659], [0.746, 8.164, 16.002], [9.837, 5.592, 14.662], [6.444, 5.216, 14.649], [4.458, 5.729, 16.227], [8.163, 4.44, 14.742], [1.003, 9.625, 14.435], [6.23, 4.008, 18.134], [10.878, 3.126, 16.602], [7.345, 3.211, 10.191], [9.801, 1.457, 16.515], [5.046, -0.163, 14.464], [9.563, 7.121, 16.159], [5.244, 7.428, 13.992], [3.841, 10.188, 15.971], [5.348, 9.695, 11.639]]}, "run_times": ["melt and quench of 2 cells with the learned potential PET-MAD, 64 runs (169 atoms): 3,264 to 5,570 s each on 4 vCPUs (AMD EPYC, Intel Xeon).", "r²SCAN relaxation, 126 runs (169 atoms): 157 to 1,310 s each on 16 vCPUs (AMD EPYC, Intel Xeon).", "HSE06 single point, 3 runs (169 atoms): 434 to 859 s each on 16 vCPUs (AMD EPYC, Intel Xeon)."]}